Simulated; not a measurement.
{"material": "amorphous Zn₅₀Ge₃₀W₂₀ oxide", "nominal_atomic_percent": {"Ge": 11.11, "O": 62.96, "W": 7.41, "Zn": 18.52}, "how_its_cells_were_made": "The learned potential PET-MAD-S 1.6 cooled 6 melts of about 99 atoms (starting temperature 3000 to 3500 K) at 67 to 76 K/ps, with its pressure corrected to DFT's, to 45% of their starting temperature, and then to 300 K in a few ps. VASP, in r²SCAN+rVV10 without spin, then relaxed each glass's atoms and volume at 0 K. Springs kept the hot anions from pairing. So fast a quench leaves more disorder than a real glass has, and the composition may really crystallise or unmix.", "cell": "Number 1 of 6. One cell's values scatter about the glass's.", "atoms_in_the_cell": {"Ge": 11, "O": 61, "W": 7, "Zn": 18}, "structure": {"method": "A learned potential's quench, last relaxed in r²SCAN+rVV10 by our DFT code.", "cubic_cell_side_angstrom": 10.911, "positions_angstrom": {"Ge": [[8.43, 10.73, 3.95], [6.1, 2.53, 0.05], [3.08, 3.37, 6.7], [3.16, 2.49, 9.76], [8.96, 2.19, 9.6], [7.67, 8.64, 10.72], [6.01, 3.89, 5.64], [5.62, 3.74, 2.57], [8.82, 3.64, 1.91], [7.4, 6.35, 1.76], [7.67, 0.44, 7.13]], "O": [[4.68, 10.88, 4.71], [1.91, 7.75, 0.48], [3.99, 4.03, 3.22], [1.01, 9.16, 9.22], [2.16, 1.17, 9.03], [10.27, 8.12, 7.13], [7.44, 1.56, 10.36], [9.37, 3.66, 3.51], [0.53, 10.8, 7.38], [3.18, 10.02, 7.09], [2.55, 1.75, 6.31], [7.97, 0.84, 5.36], [8.56, 1.74, 7.88], [10.75, 7.82, 2.35], [9.43, 3.82, 9.15], [0.42, 5.78, 4.02], [6.31, 9.7, 10.72], [7.77, 6.53, 3.52], [0.52, 0.3, 1.47], [4.98, 8.05, 4.36], [6.25, 4.09, 10.13], [2.02, 6.34, 8.95], [10.16, 6.91, 9.93], [2.94, 3.65, 8.45], [3.04, 0.88, 2.91], [10.42, 3.1, 5.96], [2.81, 6.77, 3.21], [1.05, 5.12, 0.4], [4.2, 7.06, 10.9], [4.82, 2.9, 6.48], [4.42, 9.58, 2.0], [3.76, 4.77, 10.63], [2.33, 2.59, 0.35], [6.42, 3.19, 4.06], [1.79, 9.4, 3.09], [9.42, 9.41, 4.48], [6.87, 6.72, 10.86], [3.58, 9.95, 9.73], [5.37, 6.15, 8.53], [8.73, 6.0, 7.4], [7.96, 8.07, 1.53], [8.64, 9.96, 7.53], [7.39, 8.02, 6.08], [4.8, 1.78, 9.82], [9.74, 2.95, 0.62], [0.52, 0.38, 4.66], [7.57, 3.72, 6.32], [9.3, 9.45, 10.7], [5.3, 5.46, 5.43], [8.86, 0.78, 2.6], [5.88, 5.41, 1.88], [7.18, 3.12, 1.61], [8.8, 5.33, 1.27], [7.65, 8.07, 8.99], [6.96, 9.85, 3.42], [4.94, 2.54, 1.39], [2.37, 4.57, 5.71], [5.97, 0.27, 7.5], [1.15, 8.11, 5.2], [1.07, 2.56, 2.92], [10.12, 0.97, 10.03]], "W": [[8.49, 7.74, 7.43], [5.42, 5.76, 10.18], [1.17, 7.34, 3.61], [2.37, 6.1, 10.66], [2.21, 10.35, 8.52], [5.17, 9.62, 3.6], [1.42, 0.23, 3.06]], "Zn": [[0.45, 7.35, 8.51], [10.08, 10.34, 8.85], [2.94, 2.79, 2.25], [5.48, 10.73, 9.38], [0.41, 3.81, 4.26], [9.05, 7.94, 3.3], [9.5, 0.17, 0.89], [0.6, 1.56, 6.31], [0.04, 9.6, 5.83], [0.57, 2.33, 0.99], [6.45, 6.84, 4.88], [9.97, 5.13, 10.48], [3.55, 5.45, 4.44], [10.76, 8.09, 0.41], [8.62, 2.73, 4.97], [9.27, 4.1, 7.24], [4.29, 0.74, 6.41], [3.65, 8.88, 0.43]]}}, "density": {"method": "The volume that VASP's r²SCAN+rVV10 gave after the learned potential's quench.", "known_error": "It was 4% from the measured density (root mean square) in 45 oxide glasses and dense films.", "g_per_cm3": 5.42}, "thermal_conductivity": {"method": "Calculated by the harmonic theory of Allen and Feldman, in r²SCAN+rVV10 without spin, by our plane-wave PAW DFT code. That relaxed the cell's atoms again at its volume, to 0.003 eV/Å, and found its force constants by perturbation theory, at 500 eV and Γ. They were interpolated to 4×4×4 wavevectors, with the long-ranged forces of the Born charges. A mode's diffusivity sums its couplings to the others by the heat flux, and we gave that sum's delta function a Gaussian's standard deviation of 1 meV, which is four spacings of the lower half of the modes. The modes have Bose–Einstein statistics, and the structure is frozen at every temperature. Anharmonicity, the long free paths of sound waves, any electrons' heat and a film's interfaces are left out.", "known_error": "It usually reads low, and it failed its check on films. For about 55 bulk oxide glasses at room temperature, it gave a median 0.8 of the measured value, and 0.65 to 1.1 for eight in ten. About a quarter of those were measured as diffusivities, which we multiplied by our own heat capacities. For 19 oxide and nitride films the median was 0.8 too, but that range was 0.5 to 1.6, and it predicted the changes between one laboratory's films no better than assuming none. In–Zn and In–Ga–Zn oxides read 0.45 to 0.75, and no oxide of Hf or Zr could be checked. Other temperatures are nearly unchecked, and the cold values can be much lower still, as Si₃N₄'s was at 100 K.", "cautions": ["Some of these results are doubtful; see the notes after them."], "at_300_k_w_per_m_k": 0.605, "along_x_y_and_z_at_300_k_w_per_m_k": [0.604, 0.574, 0.637], "by_temperature_w_per_m_k": {"100 K": 0.378, "150 K": 0.474, "200 K": 0.534, "250 K": 0.575, "300 K": 0.605, "400 K": 0.644, "500 K": 0.666, "600 K": 0.68}, "notes_on_the_results": {"cautions": ["In this cell, some interpolated modes away from Γ are imaginary, and are left out."]}}, "dielectric_response": {"method": "Perturbation theory in r²SCAN+rVV10 by our DFT code, on a shifted 2×2×2 mesh, with the ions' part from the harmonic modes at Γ. One soft mode can dominate that part in a cell.", "known_error": "These weren't themselves checked against measurements. In 356 oxide cells both constants were a median 2% above those of a method in VASP, whose static constant erred by about 25% against measured oxides. That one was 1.6 to 1.8 times too high for five of nine films with much La or Zr, and only 0.4 to 0.6 of the four highest measured constants, those of Nb₂O₅, SrTa₂O₆, LaLuO₃ and a bismuth borate.", "electronic_dielectric_constant": 3.5, "static_dielectric_constant": 12.4, "mean_born_charges_e": {"Ge": 3.54, "O": -1.85, "W": 4.74, "Zn": 2.26}}, "run_times": ["r²SCAN+rVV10 relaxation, perturbation theory with a field and Allen–Feldman sums in our DFT code (97 atoms): 527 s on 16 vCPUs (AMD EPYC)."]}